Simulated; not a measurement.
{"material": "Cmcm ZrTe₅(010) on Pnma PtGe(011)", "family": "joints between two conductors", "design": {"substrate": "PtGe", "film": "ZrTe5", "fit": 1}, "method": "One abrupt interface between two stoichiometric slabs in vacuum, at 0 K, with the film strained to the substrate. Indices are on the axes of each space group's standard setting. Each crystal was relaxed beforehand in r²SCAN+rVV10 in VASP. The learned potential PET-MAD ranked its faces and endings, and with D3 chose the arrangement, and but for magnetic metals and some other magnets set the film's thinning and inner displacements and each slab's far face, which DFT holds as they are. r²SCAN+rVV10 in our DFT code (PAW, 480 eV, dipole correction) relaxed up to 6 Å on each side of the interface, and the same atoms of each slab alone, for up to three pairs of endings. The values are those of the pair with the highest work of separation less the cost of its two cuts, which is the potential's less what the bare slabs gain in DFT.", "check_against_measurements": {"summary": "The works were compared with published values for 30 pairs. The 6 pairs of solid elements, whose values rest on estimated surface energies, were 0.27 J/m² off (root mean square), but the 24 of a metal on a carbide, nitride or boride, mostly measured as liquid drops and then raised by 28% (the median by which the solid metals' calculated surface energies exceed their liquids' measured surface tensions), were 1.3 J/m² too high on average, and their differences hardly beat predicting none (1.15 against 1.26 J/m²). The work functions of 41 faces, nearly all of elements, were 0.31 eV off, and 0.11 eV too low on average. Works between other compounds, and the distance, are unchecked. About a fifth of the library was added after this comparison: most of its magnets, ordered alloys and semimetals, every crystal of over 24 atoms, and those with Pr, Nd or a noble gas.", "properties": {"work of separation": {"bar": "missed, with an error in a change of 1.18 J/m², against a bar of 0.45 and 1.44 for predicting no change", "least_change_taken_as_resolved": "1.45 J/m²"}, "contact potential": {"bar": "missed, with an error in a change of 0.41 eV, against a bar of 0.30 and 0.82 for predicting no change", "least_change_taken_as_resolved": "0.45 eV"}}}, "warnings": ["Nothing tests how far the two crystals would react in time, or whether this interface could be grown. Other faces, endings or oxygen contents can give very different values."], "caution": "Some of these results are doubtful; see the notes after them.", "substrate": {"formula": "PtGe", "space_group": "Pnma", "lattice_lengths_A": [5.757, 3.713, 6.092], "face": "(011)", "cells_in_the_ending": 1, "outer_planes_before_relaxing": "Ge₂, Pt₂ at 0.9 Å, Pt₂ at 1.3 Å, Ge₂ at 2.1 Å", "on_the_relaxed_bare_face": "each element's outermost atom lies at a depth of 0.0 Å for Ge and 1.0 Å for Pt", "bare_work_function_eV": 4.88}, "film": {"formula": "ZrTe5", "space_group": "Cmcm", "lattice_lengths_A": [4.016, 14.85, 13.684], "face": "(010)", "cells_in_the_ending": 1, "outer_planes_before_relaxing": "Te₂, ZrTe at 1.6 Å, Te₂ at 2.1 Å", "on_the_relaxed_bare_face": "each element's outermost atom lies at a depth of 0.0 Å for Te and 1.8 Å for Zr", "note": "The lattice lengths are the unstrained crystal's, and the bare levels the strained film's.", "bare_work_function_eV": 4.57}, "fit": "3 cells of ZrTe₅(010) on 4 of PtGe(011), with [100] along [100], in 164.3 Å² and 200 atoms; the film is strained by +4.3% and −4.4% in the plane and +0.5% along its normal", "values": {"work_of_separation_J_per_m2": 0.37, "shortest_distance_across_A": 2.61, "contact_potential_eV": -0.31}, "standard_errors": {}, "definitions": {"work_of_separation_J_per_m2": "The energy to part the interface into two relaxed slabs, with the film still strained.", "shortest_distance_across_A": "The shortest distance between an atom of the substrate and one of the film.", "contact_potential_eV": "The film's work function less the substrate's, on the bare faces that join."}, "search": ["the learned potential PET-MAD, with D3's dispersion, relaxed 32 placings, and has a work of separation of 0.47 J/m² for this one", "PtGe ends, before relaxing and in one cell of its face, in Ge₂, Pt₂ at 0.9 Å, Pt₂ at 1.3 Å, Ge₂ at 2.1 Å", "ZrTe₅ ends, before relaxing and in one cell of its face, in Te₂, ZrTe at 1.6 Å, Te₂ at 2.1 Å"], "other_endings": [], "bonding": "shortest distance across 2.61 Å (Te–Ge, the film's atom first); contacts within 1.17 times their covalent radii and 0.7 Å of both atoms' shortest: Te–Ge 2.4 per nm² at 2.61–2.88 Å, Te–Pt 0.6 per nm² at 2.85 Å", "structure": {"cell_A": [[11.514, 0.0, 0.0], [0.0, 14.268, 0.0], [0.0, 0.0, 40.32]], "symbols": "Ge Ge Pt Pt Pt Pt Ge Ge Ge Ge Pt Pt Pt Pt Ge Ge Ge Ge Pt Pt Pt Pt Ge Ge Ge Ge Pt Pt Pt Pt Ge Ge Ge Ge Pt Pt Pt Pt Ge Ge Ge Ge Pt Pt Pt Pt Ge Ge Ge Ge Pt Pt Pt Pt Ge Ge Ge Ge Pt Pt Pt Pt Ge Ge Ge Ge Pt Pt Pt Pt Ge Ge Ge Ge Pt Pt Pt Pt Ge Ge Ge Ge Pt Pt Pt Pt Ge Ge Ge Ge Pt Pt Pt Pt Ge Ge Ge Ge Pt Pt Pt Pt Ge Ge Ge Ge Pt Pt Pt Pt Ge Ge Ge Ge Pt Pt Pt Pt Ge Ge Ge Ge Pt Pt Pt Pt Ge Ge Te Te Te Zr Te Te Te Te Zr Te Te Te Te Te Te Zr Te Te Te Te Zr Te Te Te Te Te Te Zr Te Te Te Te Zr Te Te Te Te Te Te Zr Te Te Te Te Zr Te Te Te Te Te Te Zr Te Te Te Te Zr Te Te Te Te Te Te Zr Te Te Te Te Zr Te Te Te", "substrate_atoms": 128, "positions_from_the_learned_potential_A": [[4.76, 3.07, 7.17], [3.88, 6.64, 7.17], [2.88, 1.64, 8.1], [5.76, 5.21, 8.1], [2.94, 4.55, 8.32], [11.46, 0.99, 8.32], [1.07, 3.09, 9.11], [1.81, 6.66, 9.11], [4.63, 4.9, 10.27], [4.0, 1.34, 10.26], [2.84, 3.41, 11.16], [5.79, 6.98, 11.16], [2.88, 6.4, 11.45], [11.51, 2.83, 11.45], [1.07, 4.93, 12.37], [1.81, 1.36, 12.37], [4.69, 6.81, 13.4], [3.95, 3.24, 13.4], [2.87, 5.34, 14.36], [5.76, 1.76, 14.33], [2.91, 1.2, 14.61], [11.48, 4.74, 14.59], [1.05, 6.84, 15.49], [1.76, 3.27, 15.52], [4.67, 1.52, 16.69], [4.03, 5.07, 16.65], [2.81, 0.09, 17.52], [5.85, 3.61, 17.46], [2.88, 3.02, 17.71], [11.43, 6.6, 17.7], [1.03, 1.57, 18.71], [1.86, 5.21, 18.48], [4.76, 10.21, 7.17], [3.88, 13.78, 7.17], [2.88, 8.77, 8.1], [5.76, 12.34, 8.1], [2.94, 11.69, 8.32], [11.46, 8.12, 8.32], [1.07, 10.23, 9.11], [1.81, 13.8, 9.11], [4.63, 12.04, 10.27], [4.0, 8.47, 10.26], [2.84, 10.54, 11.16], [5.79, 14.11, 11.16], [2.88, 13.53, 11.45], [11.51, 9.97, 11.45], [1.07, 12.06, 12.37], [1.81, 8.5, 12.37], [4.69, 13.94, 13.4], [3.95, 10.38, 13.4], [2.88, 12.49, 14.32], [5.78, 8.91, 14.32], [2.9, 8.31, 14.56], [11.48, 11.91, 14.6], [1.13, 13.97, 15.52], [1.78, 10.41, 15.44], [4.73, 8.67, 16.61], [3.96, 12.29, 16.66], [2.85, 7.2, 17.26], [5.86, 10.81, 17.38], [2.96, 10.16, 17.57], [0.01, 13.7, 17.69], [1.14, 8.68, 18.45], [1.86, 12.25, 18.66], [10.52, 3.07, 7.17], [9.63, 6.64, 7.17], [8.63, 1.64, 8.1], [11.51, 5.21, 8.1], [8.69, 4.55, 8.32], [5.7, 0.99, 8.32], [6.83, 3.09, 9.11], [7.57, 6.66, 9.11], [10.39, 4.9, 10.27], [9.76, 1.34, 10.26], [8.6, 3.41, 11.16], [0.04, 6.98, 11.16], [8.64, 6.4, 11.45], [5.75, 2.83, 11.45], [6.83, 4.93, 12.37], [7.57, 1.36, 12.37], [10.44, 6.81, 13.4], [9.7, 3.24, 13.4], [8.62, 5.34, 14.31], [0.01, 1.77, 14.33], [8.68, 1.19, 14.6], [5.72, 4.73, 14.58], [6.82, 6.82, 15.52], [7.52, 3.25, 15.51], [10.47, 1.52, 16.68], [9.72, 5.06, 16.61], [8.59, 0.04, 17.46], [0.05, 3.63, 17.53], [8.66, 2.96, 17.68], [5.77, 6.56, 17.77], [6.81, 1.53, 18.69], [7.68, 5.05, 18.65], [10.52, 10.21, 7.17], [9.63, 13.78, 7.17], [8.63, 8.77, 8.1], [11.51, 12.34, 8.1], [8.69, 11.69, 8.32], [5.7, 8.12, 8.32], [6.83, 10.23, 9.11], [7.57, 13.8, 9.11], [10.39, 12.04, 10.27], [9.76, 8.47, 10.26], [8.6, 10.54, 11.16], [0.04, 14.11, 11.16], [8.64, 13.53, 11.45], [5.75, 9.97, 11.45], [6.83, 12.06, 12.37], [7.57, 8.5, 12.37], [10.44, 13.94, 13.4], [9.7, 10.38, 13.4], [8.65, 12.47, 14.36], [11.5, 8.92, 14.33], [8.65, 8.3, 14.6], [5.75, 11.89, 14.58], [6.88, 13.97, 15.51], [7.58, 10.41, 15.54], [10.39, 8.68, 16.62], [9.72, 12.21, 16.72], [8.55, 7.16, 17.4], [0.12, 10.76, 17.4], [8.69, 10.12, 17.8], [5.77, 13.71, 17.69], [6.75, 8.72, 18.51], [7.59, 12.29, 18.73], [9.77, 2.0, 33.15], [9.77, 13.51, 33.12], [0.18, 8.02, 31.92], [7.85, 0.65, 31.38], [9.78, 10.46, 31.09], [9.78, 5.11, 31.17], [0.18, 12.25, 29.84], [0.18, 3.3, 29.94], [9.78, 7.79, 29.67], [9.77, 0.87, 29.15], [0.18, 6.41, 27.91], [0.19, 9.17, 27.92], [7.85, 2.04, 25.77], [7.86, 13.54, 25.78], [9.72, 8.09, 24.47], [9.77, 0.65, 24.0], [7.81, 10.44, 23.81], [7.95, 5.14, 23.66], [9.77, 12.24, 22.59], [9.83, 3.3, 22.45], [0.2, 7.82, 22.35], [7.83, 0.44, 21.74], [9.91, 6.59, 20.38], [9.71, 9.38, 20.57], [2.09, 2.0, 33.15], [2.1, 13.51, 33.12], [4.02, 8.02, 31.92], [0.18, 0.65, 31.38], [2.1, 10.46, 31.09], [2.1, 5.11, 31.17], [4.02, 12.25, 29.84], [4.02, 3.3, 29.94], [2.1, 7.79, 29.67], [2.1, 0.87, 29.15], [4.02, 6.41, 27.91], [4.02, 9.17, 27.92], [0.17, 2.04, 25.77], [0.18, 13.54, 25.78], [2.12, 7.58, 24.53], [2.1, 0.63, 24.06], [0.2, 10.46, 23.83], [0.09, 5.16, 23.87], [2.14, 12.33, 22.58], [2.07, 3.26, 22.7], [4.03, 7.69, 22.24], [0.2, 0.39, 21.75], [2.09, 5.97, 20.98], [2.09, 9.42, 20.81], [5.93, 2.0, 33.15], [5.94, 13.51, 33.12], [7.86, 8.02, 31.92], [4.01, 0.65, 31.38], [5.94, 10.46, 31.09], [5.94, 5.11, 31.17], [7.86, 12.25, 29.84], [7.86, 3.3, 29.94], [5.94, 7.79, 29.67], [5.93, 0.87, 29.15], [7.86, 6.41, 27.91], [7.86, 9.17, 27.92], [4.01, 2.04, 25.77], [4.02, 13.54, 25.78], [5.96, 7.55, 24.46], [5.94, 0.67, 24.06], [4.02, 10.43, 23.79], [4.1, 5.1, 23.87], [5.9, 12.38, 22.59], [5.97, 3.25, 22.58], [7.8, 7.82, 22.2], [3.99, 0.97, 21.77], [5.87, 6.05, 20.55], [5.86, 9.51, 20.82]], "relaxed_positions_A": [[4.76, 3.07, 7.17], [3.88, 6.64, 7.17], [2.88, 1.64, 8.1], [5.76, 5.21, 8.1], [2.94, 4.55, 8.32], [11.46, 0.99, 8.32], [1.07, 3.09, 9.11], [1.81, 6.66, 9.11], [4.63, 4.9, 10.27], [4.0, 1.34, 10.26], [2.84, 3.41, 11.16], [5.79, 6.98, 11.16], [2.88, 6.4, 11.45], [11.51, 2.83, 11.45], [1.07, 4.93, 12.37], [1.81, 1.36, 12.37], [4.69, 6.81, 13.4], [3.95, 3.24, 13.4], [2.91, 5.33, 14.4], [5.73, 1.77, 14.35], [2.9, 1.19, 14.59], [11.49, 4.73, 14.59], [1.07, 6.82, 15.46], [1.75, 3.24, 15.5], [4.71, 1.51, 16.72], [4.03, 5.07, 16.71], [2.83, 0.09, 17.46], [5.85, 3.6, 17.43], [2.87, 2.98, 17.68], [11.46, 6.57, 17.67], [1.07, 1.49, 18.7], [1.82, 5.15, 18.47], [4.76, 10.21, 7.17], [3.88, 13.78, 7.17], [2.88, 8.77, 8.1], [5.76, 12.34, 8.1], [2.94, 11.69, 8.32], [11.46, 8.12, 8.32], [1.07, 10.23, 9.11], [1.81, 13.8, 9.11], [4.63, 12.04, 10.27], [4.0, 8.47, 10.26], [2.84, 10.54, 11.16], [5.79, 14.11, 11.16], [2.88, 13.53, 11.45], [11.51, 9.97, 11.45], [1.07, 12.06, 12.37], [1.81, 8.5, 12.37], [4.69, 13.94, 13.4], [3.95, 10.38, 13.4], [2.91, 12.48, 14.33], [5.74, 8.89, 14.38], [2.89, 8.31, 14.56], [11.49, 11.9, 14.6], [1.15, 13.96, 15.48], [1.76, 10.41, 15.42], [4.75, 8.62, 16.7], [3.95, 12.26, 16.7], [2.83, 7.19, 17.29], [5.85, 10.8, 17.41], [2.94, 10.12, 17.51], [0.05, 13.63, 17.62], [1.14, 8.68, 18.46], [1.84, 12.2, 18.7], [10.52, 3.07, 7.17], [9.63, 6.64, 7.17], [8.63, 1.64, 8.1], [11.51, 5.21, 8.1], [8.69, 4.55, 8.32], [5.7, 0.99, 8.32], [6.83, 3.09, 9.11], [7.57, 6.66, 9.11], [10.39, 4.9, 10.27], [9.76, 1.34, 10.26], [8.6, 3.41, 11.16], [0.04, 6.98, 11.16], [8.64, 6.4, 11.45], [5.75, 2.83, 11.45], [6.83, 4.93, 12.37], [7.57, 1.36, 12.37], [10.44, 6.81, 13.4], [9.7, 3.24, 13.4], [8.63, 5.34, 14.3], [-0.02, 1.77, 14.34], [8.66, 1.19, 14.58], [5.74, 4.73, 14.58], [6.85, 6.79, 15.52], [7.51, 3.25, 15.48], [10.49, 1.48, 16.71], [9.74, 5.02, 16.62], [8.59, 0.04, 17.46], [0.07, 3.58, 17.5], [8.66, 2.9, 17.62], [5.84, 6.5, 17.8], [6.84, 1.49, 18.71], [7.72, 4.97, 18.66], [10.52, 10.21, 7.17], [9.63, 13.78, 7.17], [8.63, 8.77, 8.1], [11.51, 12.34, 8.1], [8.69, 11.69, 8.32], [5.7, 8.12, 8.32], [6.83, 10.23, 9.11], [7.57, 13.8, 9.11], [10.39, 12.04, 10.27], [9.76, 8.47, 10.26], [8.6, 10.54, 11.16], [0.04, 14.11, 11.16], [8.64, 13.53, 11.45], [5.75, 9.97, 11.45], [6.83, 12.06, 12.37], [7.57, 8.5, 12.37], [10.44, 13.94, 13.4], [9.7, 10.38, 13.4], [8.67, 12.47, 14.35], [11.49, 8.91, 14.34], [8.63, 8.3, 14.59], [5.76, 11.89, 14.59], [6.91, 13.96, 15.48], [7.55, 10.4, 15.5], [10.4, 8.66, 16.62], [9.7, 12.21, 16.74], [8.6, 7.12, 17.37], [0.09, 10.74, 17.41], [8.66, 10.12, 17.71], [5.8, 13.67, 17.63], [6.82, 8.67, 18.52], [7.56, 12.26, 18.76], [9.76, 1.95, 33.29], [9.76, 13.46, 33.26], [0.17, 7.96, 32.06], [7.84, 0.6, 31.52], [9.76, 10.41, 31.22], [9.76, 5.05, 31.3], [0.17, 12.2, 29.97], [0.17, 3.25, 30.07], [9.77, 7.74, 29.81], [9.76, 0.81, 29.29], [0.17, 6.35, 28.05], [0.17, 9.11, 28.05], [7.84, 1.98, 25.91], [7.84, 13.49, 25.92], [9.69, 7.99, 24.52], [9.76, 0.59, 24.16], [7.81, 10.35, 23.91], [7.88, 5.11, 23.75], [9.75, 12.18, 22.69], [9.81, 3.23, 22.57], [0.18, 7.75, 22.36], [7.81, 0.46, 21.91], [9.81, 6.51, 20.45], [9.73, 9.31, 20.66], [2.08, 1.95, 33.29], [2.08, 13.46, 33.26], [4.01, 7.96, 32.06], [0.16, 0.6, 31.52], [2.09, 10.41, 31.22], [2.09, 5.05, 31.3], [4.0, 12.2, 29.97], [4.01, 3.25, 30.07], [2.09, 7.74, 29.81], [2.08, 0.81, 29.29], [4.01, 6.35, 28.05], [4.01, 9.11, 28.05], [0.16, 1.98, 25.91], [0.17, 13.49, 25.92], [2.1, 7.58, 24.54], [2.09, 0.58, 24.23], [0.19, 10.38, 23.92], [0.12, 5.08, 23.9], [2.1, 12.3, 22.72], [2.09, 3.1, 22.73], [4.01, 7.67, 22.22], [0.2, 0.33, 21.91], [2.07, 5.93, 20.95], [2.06, 9.4, 20.84], [5.92, 1.95, 33.29], [5.92, 13.46, 33.26], [7.85, 7.96, 32.06], [4.0, 0.6, 31.52], [5.92, 10.41, 31.22], [5.92, 5.05, 31.3], [7.84, 12.2, 29.97], [7.84, 3.25, 30.07], [5.93, 7.74, 29.81], [5.92, 0.81, 29.29], [7.85, 6.35, 28.05], [7.85, 9.11, 28.05], [4.0, 1.98, 25.91], [4.01, 13.49, 25.92], [5.93, 7.49, 24.49], [5.92, 0.61, 24.21], [4.02, 10.36, 23.88], [4.04, 4.98, 23.88], [5.91, 12.33, 22.72], [5.96, 3.14, 22.66], [7.77, 7.76, 22.22], [3.98, 0.87, 21.9], [5.84, 5.99, 20.6], [5.87, 9.5, 20.82]], "largest_force_eV_per_A": 0.064}, "notes_on_the_results": {"warnings": ["ZrTe₅ has few states at its Fermi level, which its faces, strain or doping can therefore move, and it's calculated without spin–orbit coupling."]}, "run_times": ["structure search with the learned potential PET-MAD and D3 (200 atoms): 299 s on 16 vCPUs (Intel Xeon).", "r²SCAN+rVV10 relaxation of a slab in our DFT code, 3 runs (72 to 200 atoms): 117 to 1,520 s each on 16 vCPUs (Intel Xeon).", "r²SCAN+rVV10 single point of a slab in our DFT code, 2 runs (128 to 200 atoms): 151 to 1,003 s each on 60 vCPUs (Intel Xeon).", "r²SCAN+rVV10 single point of a slab in our DFT code (72 atoms): 354 s on 16 vCPUs (Intel Xeon)."]}